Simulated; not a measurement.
{"formula": "YAlF6", "space_group": "Fm-3m", "property": "point defect", "of": {"defect": "Al on Y's site"}, "method": {"name": "HSE06 supercell at one k-point, with the atoms held where r²SCAN left them after a search in PBEsol, and corrected for its size", "program": "VASP 6.6.1, with our DFT code for the band gap and the permittivities, and pydefect 0.10.1 for the correction", "known_error": "This sort of defect wasn't checked systematically, but donors' levels deeper than 0.1 eV were 0.3 eV from measured ones on average, and anion vacancies' 0.5 eV; it binds localised holes less deeply than our study in r²SCAN, by up to 2 eV in the widest gaps."}, "notes": ["An electron that might trap itself beside it wasn't sought. Only the nearest neighbours are listed, so longer bonds may be left out.", "The remaining notes are on the crystal's structure and ground state.", "The gap of a halide in r²SCAN is typically 25 to 35% too narrow, by our tests."], "caution": "Some of these results are doubtful; see the notes after them.", "values": {"host_band_gap_eV": 9.56, "stable_charges": [1, 0], "further_charges_may_be_stable": true, "transition_levels": [{"charges": "+1/0", "above_valence_band_eV": 0.99, "below_conduction_band_eV": 8.58}]}, "structure": {"cell": {"a": 7.949}, "sites": [["Y", "4a", 0, 0, 0], ["Al", "4b", 0.5, 0.5, 0.5], ["F", "24e", 0.273, 0, 0]], "relaxed_in": "r²SCAN", "starting_structure": "a calculated one from the Alexandria database"}, "ground_state": {"method": "r²SCAN", "program": "our DFT code", "energy_above_hull_meV_per_atom": 43, "magnetic_order": "none"}, "notes_on_the_results": {"notes": ["Charges from +2 to −2 were calculated, in a supercell of 48 atoms whose images lie 9.7 Å apart. There, at one mean-value k-point, away from Γ, VASP relaxed 17 defect structures with PBEsol, and then, with r²SCAN, the best at each charge that the defect held. A relaxation stops, often at its first step in the second functional, once it is predicted to gain under 4 meV more in the first or 8 meV in the second, and that gain is counted. One that runs out of steps may have up to 50 meV left. The size correction (after Kumagai and Oba) uses a static permittivity of 5.1.", "VASP then ran HSE06 on three of the defect's structures and on the perfect cell, with the atoms held. Those are the states that were stable in r²SCAN or might become so, and the hybrid hasn't tested any other charge. The valence-band top is the perfect cell's highest level, moved by r²SCAN's step from its k-point to the true top, and the gap of 9.6 eV is HSE06's by our DFT code.", "The study in r²SCAN has these doubts. At a charge of −1, but for the move of the conduction-band bottom to HSE06's, electrons are bound hardly more deeply than in the perfect crystal, if at all, and may lie on the host. So that charge isn't counted. By this method a hole also traps itself in the perfect crystal, by 1.68 eV, so no more than the rest of its depth binds it to the defect. Whether a charge more negative than 0 is stable isn't known, since that turns on an energy that this method can't give. The hybrid ran only on its structures, so a level beside a charge of −1 isn't settled here either.", "As the Fermi level rises through the gap, the defect's charge goes from +1 to 0. (+1/0) lies 0.99 eV above the valence-band top and 8.58 eV below the conduction-band bottom. No negative state was found to be stable in the gap (though the crossing (0/−1) lies only 0.08 eV inside the conduction band).", "Counting from the valence-band top, the study from r²SCAN's energies, in the same gap, has (+1/0) at 2.76 eV; (0/−1) at 9.39 eV. That study's energy at a charge of +1 isn't plain r²SCAN's, whose self-interaction tends to spread a carrier. The trapped hole's energy is taken from its orbital, as calculated in the same structure without that carrier. Not all of that study's levels are settled.", "At a charge of 0, it has 6 F at 1.88 Å, where Y had 6 F at 2.17 Å. At a charge of +1, with one unpaired electron and 97% of the atoms' spin on two F, it has 6 F at 1.77 to 1.89 Å, where Y had 6 F at 2.17 Å, and lies 0.3 Å off the site.", "With self-interaction taken out, the study in r²SCAN traps a hole 2.76 eV from the valence-band top, at a charge of +1. Methods can differ by half an eV or more on such a carrier, even on one structure.", "HSE06 often makes so wide a gap too narrow, by a few tenths of an eV or, in the widest, by over 2 eV, so levels may lie further from one edge or both than is given, and one just inside the true gap may be missed."]}, "run_times": {"this_property": ["Our DFT code, r²SCAN single point (8 atoms, 4×4×4 k-mesh): 6 s on 4 vCPUs (Intel Xeon).", "Our DFT code, HSE06 single point (8 atoms, 4×4×4 k-mesh): 13 s on 16 vCPUs (Intel Xeon).", "Our DFT code, r²SCAN single point with band energies (8 atoms, 5×5×5 k-mesh, bands at 4 k-points): 6 s on 4 vCPUs (Intel Xeon).", "Our DFT code, r²SCAN DFPT Γ-point phonons, permittivity and Born charges with their ground state (8 atoms, 4×4×4 k-mesh, further k-points of its own for the field's response): 30 s on 4 vCPUs (Intel Xeon).", "pydefect, finite-size charge corrections, 23 runs: 2 to 3 s each on 4 vCPUs (AMD EPYC), summing to 51 s.", "Its runs, timed or not, include those on the perfect crystal, and the semilocal search for the defect's structures."]}}